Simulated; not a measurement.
{"formula": "CuInSe2", "space_group": "I-42d", "property": "the elastic constants, and the bulk, shear and Young's moduli", "method": {"name": "small strains, starting from the crystal as relaxed in PBEsol", "program": "our DFT code", "run_in": "PBEsol", "as_run": ["Our DFT code strained the relaxed crystal, in PBEsol."], "in_general": "The cell is strained slightly along each independent direction, its atoms are relaxed, and the elastic constants are read from the stresses, in the ground state's own method and magnetic order. The moduli are Hill's means for a dense polycrystal at 0 K. They say how a perfect crystal gives at first, and nothing of when it yields or breaks. Our DFT code, VASP or ABINIT gives the forces and stresses, and our own scripts fit the constants to them. Outside our DFT code they also relax the atoms, and they correct VASP's stress for its cutoff."}, "notes": ["Our DFT code strained the relaxed crystal, in PBEsol."], "values": {"bulk_modulus_in_GPa": 63, "shear_modulus_in_GPa": 23, "Young's_modulus_in_GPa": 61}, "structure": {"cell": {"a": 5.763, "c": 11.596}, "sites": [["Cu", "4a", 0, 0, 0], ["In", "4b", 0, 0, 0.5], ["Se", "8d", 0.216, 0.25, 0.125]], "relaxed_in": "PBEsol", "starting_structure": "a measured one from the Crystallography Open Database"}, "notes_on_the_results": {"notes": ["Elastic constants in GPa (atoms relaxed under strains of about 2%, x along a and y in the plane of a and b): C₁₁ = 80.8, C₁₂ = 54.1, C₁₃ = 54.2, C₃₃ = 81.7, C₄₄ = 32.4, C₆₆ = 32.1.", "A polycrystal, by Hill's mean: bulk modulus 63.1 GPa, shear modulus 22.7 GPa, Young's modulus 60.9 GPa, Poisson's ratio 0.34."]}, "run_times": {"this_calculation": ["Our DFT code, PBEsol relaxation in a fixed cell for the elastic constants, 4 runs (8 atoms, 12×12×12 k-mesh): from 1.8 min (6 steps) to 8.8 min (7 steps) on 16 vCPUs, summing to 15 min."]}}